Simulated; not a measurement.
{"formula": "HgRh(SO4)2", "space_group": "P-1", "property": "effective masses", "method": {"name": "r²SCAN without spin–orbit coupling or phonons, as the bare bands' conductivity masses, averaged over each edge's carriers at 300 K", "program": "The DFT code and BoltzTraP2 26.3.1"}, "notes": ["A carrier's mass is the harmonic mean over directions.", "The distance to the next band is the least at one k-point, among the states within 0.1 eV of the edge.", "The moments are held in their order, which a real crystal may have lost at 300 K. Another order, even of nearly the same energy, can halve or double a heavy mass.", "The remaining notes are on the crystal's structure and ground state.", "r²SCAN can choose the wrong magnetic order, or give one to a crystal that really has none."], "caution": "Some of these results are doubtful; see the notes after them.", "values": {"electron_mass_mₑ": 4.3, "electron_masses_by_direction_mₑ": {"at 17° from the normal to the bc plane": 3.3, "at 12° from [011]": 3.4, "at 22° from the normal to the ac plane": 9.3}, "electron_density_of_states_mass_mₑ": 4.6, "effective_density_of_conduction_states_at_300_K_per_cm3": 2.5e+20, "distance_to_the_next_conduction_band_of_its_spin_eV": 0.7, "hole_mass_mₑ": 9.4, "hole_masses_by_direction_mₑ": {"at 26° from b": 6.2, "at 18° from [1−11]": 8.8, "at 20° from [11−1]": 21}, "hole_density_of_states_mass_mₑ": 13, "effective_density_of_valence_states_at_300_K_per_cm3": 1.2e+21, "distance_to_the_next_valence_band_of_its_spin_eV": 0.52}, "structure": {"cell": {"a": 4.756, "b": 4.807, "c": 7.899, "alpha": 84.79, "beta": 85.87, "gamma": 64.7}, "sites": [["Hg", "1a", 0, 0, 0], ["Rh", "1b", 0, 0, 0.5], ["S", "2i", 0.3701, 0.3764, 0.3036], ["O", "2i", 0.2421, 0.2577, 0.4541], ["O", "2i", 0.2633, 0.3556, 0.1406], ["O", "2i", 0.278, 0.7972, 0.7013], ["O", "2i", 0.2997, 0.706, 0.3312]], "relaxed_in": "r²SCAN", "starting_structure": "a calculated one from the Alexandria database"}, "ground_state": {"method": "r²SCAN", "program": "dft", "energy_above_hull_meV_per_atom": 77, "magnetic_order": "antiferromagnetic"}, "notes_on_the_results": {"notes": ["The gap of these bands, 0.65 eV, is well under HSE06's, 1.49, so their edges may be other states than the real ones, or have other shapes.", "The magnetic cell is twice as large as the crystal's primitive cell. That folds the bands, so the next band can be the same one, brought from another wavevector.", "The remaining notes are on the crystal's structure and ground state.", "The crystal's relaxation began in space group C2/m with 12 atoms in the primitive cell, and didn't keep that symmetry.", "At its size, the gap in r²SCAN is typically 20 to 40% too narrow, by our tests, and can be under half the real one."], "on_the_method": {"known_error": "We have no test on magnets or on bands as narrow as its electrons' and holes', whose masses depend strongly on the functional, and whose real carriers often hop as small polarons."}}, "run_times": {"this_property": ["r²SCAN single point with band energies, 6 runs (24 atoms, 128 k-points, spin-polarised): from 29 s (bands at 1 k-point) to 94 s (bands at 289 k-points) on 16 vCPUs (Intel Xeon), summing to 5.8 min.", "BoltzTraP2, band interpolation and Boltzmann transport (24 atoms, 4 bands, 402 irreducible k-points): 6 s on 4 vCPUs (AMD EPYC).", "Together these used 93 vCPU-minutes."]}}